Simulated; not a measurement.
{"formula": "TiNb3Mn4", "space_group": "P4/mmm", "property": "optical response and colour of a metal", "method": {"name": "r²SCAN", "program": "dft", "known_error": "In our tests on 21 metals, its reflectance near 633 nm missed the measured one by 4 percentage points in the median, but by 19 to 28 in copper, TiN and AuAl₂, and in an earlier test by 38 in VN."}, "notes": ["The spectrum is that of independent particles, without local fields or spin–orbit coupling. The free electrons' damping isn't calculated, but taken as 0.1 eV. The transitions between bands are smeared by 0.1 eV, and their lifetimes, which would smooth peaks and dips, are left out.", "A reflectance is a flat surface's at normal incidence, and the colour is that of its mirror reflection in daylight. They and ε are means over polarisations. The film is free-standing and has that mean ε, and the sunlight is AM1.5G. The sphere is far smaller than the wavelength, and a value for a range is a mean over photon energy.", "The lowest plasmon is taken as the first energy at which ε₁ rises through zero with an ε₂ under 2, or under 5 if that zero is sharp. The strongest peak of energy loss can lie far higher. Over 8 eV ε₁ often grazes zero, so the plasmon can be many eV wide, and another zero could have counted. Its energy hasn't been tested against measurement."], "structure": {"cell": {"a": 3.033, "c": 12.101}, "sites": [["Ti", "1a", 0, 0, 0], ["Nb", "1b", 0, 0, 0.5], ["Nb", "2g", 0, 0, 0.2455], ["Mn", "2h", 0.5, 0.5, 0.1243], ["Mn", "2h", 0.5, 0.5, 0.3748]], "relaxed_in": "r²SCAN", "starting_structure": "a calculated one from the Alexandria database"}, "values": {"unscreened_plasma_energy_of_free_electrons_eV": 5.1, "least_unscreened_plasma_energy_over_polarisations_eV": 4.87, "polarisation_of_plasmon_and_onset": "none, as they are those of the mean ε", "lowest_plasmon_eV": 11.07, "interband_onset_eV": null, "reflectance_percent": {"450 nm": 63, "550 nm": 64, "633 nm": 61, "650 nm": 61}, "permittivity_at_633_nm": {"ε1": 21, "ε2": 44}, "interband_ε2": {"0.5 eV": 14, "0.75 eV": 13, "1 eV": 16, "1.25 eV": 22, "1.5 eV": 31, "2 eV": 45, "3 eV": 29, "5 eV": 15}, "colour_CIELAB": {"L*": 84, "a*": -1, "b*": 0, "C*": 1}, "sunlight_absorbed_by_an_opaque_piece_percent": 40, "daylight_through_a_10_nm_film_percent": 8, "width_of_hyperbolic_range_eV": 0.0, "absorption_of_a_small_sphere_in_water_um2_per_um3": {"400 to 700 nm": 6.8, "700 to 1350 nm": 2.7}, "mean_interband_ε2_from_800_to_2500_nm": 19}, "ground_state": {"method": "r²SCAN", "program": "dft", "energy_above_hull_meV_per_atom": 57, "magnetic_order": "none"}, "notes_on_the_results": {"notes": ["The free electrons' plasma energy is 5.10 eV (5.2 across c and 4.9 along c). The mean ε₁ first rises through zero at 0.82 eV, but with an ε₂ of 19 that is too damped to count as a plasmon. The lowest zero that is sharp, or has little loss, is the plasmon at 11.07 eV.", "Up to 8 eV, the mean ε₂ of the transitions between bands has local peaks of 47 at 2.1 eV and 24 at 4.6 eV. It is already over 1 at 0.3 eV, the lowest energy that is looked at, so no onset is given. A clear window, in which it stays under 1 just above the plasmon, is looked for only where the plasmon lies under 5 eV.", "Between 0.5 and 5 eV, a small sphere of it in water absorbs with its most prominent peak at 0.81 eV, where its cross-section for each volume is 4.6 μm² per μm³ and ε is −2.2 + 18i for the polarisation that absorbs most. By 5 eV that cross-section has risen further, to 24. The sphere's plasmon needs ε₁ near −3.5 and a small ε₂."]}, "run_times": {"this_property": ["r²SCAN single point with independent-particle optics (8 atoms, 588 k-points, 147-point k-mesh for the optics, 132 bands, k·p interpolation between the k-points): 82 s on 4 vCPUs (AMD EPYC)."]}}